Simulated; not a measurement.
{"formula": "VZnGa", "space_group": "P4/nmm", "property": "relaxed structure and formation energy", "method": {"name": "r²SCAN", "program": "dft", "known_error": "On magnetic metals in our tests, it missed measured formation enthalpies by 0.08 eV per atom and volumes by 2% on average. Its competing phases and elements may have used any of our builds. Put on one zero, their energies agreed within 0.13 meV per atom in nine of ten, but about one magnetic run in fifty ended in another state."}, "notes": ["A learned potential took the relaxation's first steps, and DFT finished it. No distortion of lower symmetry was looked for, except any that an order of spins or orbitals brings, so the crystal may be unstable against one.", "The hull is built from a list of measured and predicted phases of these elements, in the same method. Most of those were relaxed by a learned potential and then loosely by DFT, which in a few left the potential's cell as it was.", "In our tests the cohesive energies of 22 transition metals missed by 0.4 eV per atom on average, and a compound carries its elements' errors in proportion.", "The states at the Fermi level are averaged over about 0.1 eV.", "The formation energy is relative to bcc V, hcp Zn and α-Ga.", "Our list of phases has no other structure of this formula, so none was compared."], "caution": "Some of these results are doubtful; see the notes after them.", "values": {"formation_energy_eV_per_atom": -0.113, "energy_above_hull_meV_per_atom": 107, "cohesive_energy_eV_per_atom": 3.11, "band_gap_eV": 0.0, "states_at_fermi_level_per_eV_per_atom": 0.44, "unenhanced_sommerfeld_coefficient_mJ_per_K2_per_mol_of_atoms": 1.03, "density_g_per_cm3": 7.03, "volume_Å3_per_atom": 14.64, "magnetic_order": "antiferromagnetic", "kind_of_order_is_decided_in_this_method": true, "net_moment_μB_per_formula_unit": 0.0, "dimensions_of_bonding": 3, "is_polar": false, "nearest_neighbours_Å": {"V–V": 2.62, "V–Ga": 2.63, "Zn–Ga": 2.69}, "neighbours": {"V": "8 V (4 at 2.62 and 4 at 3.27 Å), 5 Ga (1 at 2.63 and 4 at 2.71 Å) and 1 Zn at 2.79 Å", "Zn": "5 Ga (4 at 2.69 and 1 at 2.79 Å), 4 Zn at 2.71 Å and 1 V at 2.79 Å", "Ga": "5 V (1 at 2.63 and 4 at 2.71 Å) and 5 Zn (4 at 2.69 and 1 at 2.79 Å)"}, "shortest_distances_of_other_pairs_Å": {"Ga–Ga": 3.27}, "lowest_mixture_of_other_formulas": [{"formula": "VZn2Ga", "space_group": "P4/mmm", "share_of_atoms": 0.667, "formation_energy_eV_per_atom": -0.181, "structure_is_from": "Alexandria"}, {"formula": "VGa", "space_group": "P4/mmm", "share_of_atoms": 0.333, "formation_energy_eV_per_atom": -0.301, "structure_is_by_analogy": true}], "energy_above_that_mixture_meV_per_atom": 107}, "structure": {"origin_choice": 2, "cell": {"a": 3.273, "c": 8.2}, "sites": [["V", "2c", 0.25, 0.25, 0.0743], ["Zn", "2c", 0.25, 0.25, 0.4142], ["Ga", "2c", 0.25, 0.25, 0.7538]], "relaxed_in": "r²SCAN", "before_relaxation": {"source": "a calculated one from the Alexandria database", "space_group": "P4/nmm", "origin_choice": 2, "cell": {"a": 3.266, "c": 8.274}, "sites": [["V", "2c", 0.25, 0.25, 0.0695], ["Zn", "2c", 0.25, 0.25, 0.4127], ["Ga", "2c", 0.25, 0.25, 0.7557]]}}, "notes_on_the_results": {"notes": ["Only some starts reach its moments, and DFT often gives such a metal moments that the real one lacks, so this one's may not be real."]}, "run_times": {"relaxation_and_ground_state": ["The learned potential PET-OMat, first guess at the structure, which DFT may not use (6 atoms): 7 s on 4 vCPUs (AMD EPYC).", "r²SCAN single point, 13 runs: from 4 s (6 atoms, 384 k-points, light settings) to 24 s (6 atoms, 968 k-points, spin-polarised) on 4 vCPUs, summing to 2.4 min.", "r²SCAN single point, 2 runs (12 atoms, spin-polarised): 10 s (192 k-points, light settings) and 13 s (484 k-points) on 16 vCPUs (AMD EPYC).", "r²SCAN relaxation, 2 runs (6 atoms, 432 k-points): 13 s (5 steps) and 13 s (6 steps) on 4 vCPUs (AMD EPYC).", "r²SCAN relaxation, 2 runs (spin-polarised, 6 steps): 13 s (6 atoms, 432 k-points) and 15 s (12 atoms, 256 k-points) on 16 vCPUs (AMD EPYC).", "r²SCAN single point with band energies (6 atoms, 968 k-points, bands at 243 k-points, spin-polarised): 13 s on 16 vCPUs (AMD EPYC).", "Together these used 29 vCPU-minutes."]}}